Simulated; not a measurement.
{"formula": "IrPtGe2", "space_group": "P2_1/m", "property": "optical response and colour of a metal", "method": {"name": "r²SCAN", "program": "dft", "known_error": "In our tests on 21 metals, its reflectance near 633 nm missed the measured one by 4 percentage points in the median, but by 19 to 28 in copper, TiN and AuAl₂, and in an earlier test by 38 in VN."}, "notes": ["The spectrum is that of independent particles, without local fields or spin–orbit coupling. The free electrons' damping isn't calculated, but taken as 0.1 eV. The transitions between bands are smeared by 0.1 eV, and their lifetimes, which would smooth peaks and dips, are left out.", "A reflectance is a flat surface's at normal incidence, and the colour is that of its mirror reflection in daylight. They and ε are means over polarisations. The film is free-standing and has that mean ε, and the sunlight is AM1.5G. The sphere is far smaller than the wavelength, and a value for a range is a mean over photon energy.", "The lowest plasmon is taken as the first energy at which ε₁ rises through zero with an ε₂ under 2, or under 5 if that zero is sharp. The strongest peak of energy loss can lie far higher. Over 8 eV ε₁ often grazes zero, so the plasmon can be many eV wide, and another zero could have counted. Its energy hasn't been tested against measurement."], "structure": {"cell": {"a": 5.542, "b": 3.686, "c": 6.249, "beta": 90.46}, "sites": [["Ir", "2e", 0.0023, 0.25, 0.2013], ["Pt", "2e", 0.5012, 0.25, 0.2956], ["Ge", "2e", 0.2985, 0.25, 0.9137], ["Ge", "2e", 0.8224, 0.25, 0.5816]], "relaxed_in": "r²SCAN", "starting_structure": "a calculated one from the Open Quantum Materials Database"}, "values": {"unscreened_plasma_energy_of_free_electrons_eV": 3.93, "least_unscreened_plasma_energy_over_polarisations_eV": 2.77, "polarisation_of_plasmon_and_onset": "in the direction in which the crystal conducts best", "lowest_plasmon_eV": 20.42, "interband_onset_eV": null, "reflectance_percent": {"450 nm": 48, "550 nm": 47, "633 nm": 48, "650 nm": 48}, "permittivity_at_633_nm": {"ε1": 8.8, "ε2": 17}, "interband_ε2": {"0.5 eV": 5.8, "0.75 eV": 8.1, "1 eV": 17, "1.25 eV": 17, "1.5 eV": 19, "2 eV": 17, "3 eV": 17, "5 eV": 12}, "colour_CIELAB": {"L*": 74, "a*": 1, "b*": 0, "C*": 1}, "sunlight_absorbed_by_an_opaque_piece_percent": 52, "daylight_through_a_10_nm_film_percent": 26, "width_of_hyperbolic_range_eV": 0.03, "absorption_of_a_small_sphere_in_water_um2_per_um3": {"400 to 700 nm": 9.8, "700 to 1350 nm": 3.6}, "mean_interband_ε2_from_800_to_2500_nm": 14}, "ground_state": {"method": "r²SCAN", "program": "dft", "energy_above_hull_meV_per_atom": 0, "magnetic_order": "none"}, "notes_on_the_results": {"notes": ["The free electrons' plasma energy is 3.93 eV (5.3 along b, 3.3 along c and 2.8 along a). The plasmon is given for light polarised in the direction in which the crystal conducts best. That polarisation's ε₁ first rises through zero at 0.83 eV, but with an ε₂ of 16 that is too damped to count as a plasmon. The lowest zero that is sharp, or has little loss, is the plasmon at 20.42 eV.", "Up to 8 eV, the mean ε₂ of the transitions between bands has a local peak of 21 at 1.7 eV. For light polarised in the direction in which the crystal conducts best, the ε₂ of the transitions between bands is already over 1 at 0.3 eV, the lowest energy that is looked at, so no onset is given. A clear window, in which it stays under 1 just above the plasmon, is looked for only where the plasmon lies under 5 eV.", "At 633 nm, by axis, ε is 2.2 + 22i along b, 7.1 + 20i at 9° from c and 17 + 9.1i nearly perpendicular to the bc plane. Depending on the polarisation, the reflectance runs from 40 to 54%, a contrast of 13 points by the unrounded values.", "The absorption of a small sphere of it in water has no strong, clear peak between 0.5 and 5 eV, but rises to 39 μm² per μm³ by 5 eV. The sphere's plasmon needs ε₁ near −3.5 and a small ε₂.", "From 5.40 eV to 6.09 eV, ε₁ is negative for one polarisation and positive for another, and that is the widest of several such stretches. But to count as hyperbolic it has to be larger in size than ε₂ in both, and no such range is 0.05 eV wide. Within that stretch it comes nearest at 5.90 eV, where ε is −1.0 + 13i at 13° from a and 0.84 + 10i along b."]}, "run_times": {"this_property": ["r²SCAN single point with independent-particle optics (8 atoms, 448 k-points, 112-point k-mesh for the optics, 123 bands, k·p interpolation between the k-points): 89 s on 4 vCPUs (AMD EPYC)."]}}